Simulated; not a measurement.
{"formula": "Cs3RhO3", "space_group": "Cmcm", "property": "effective masses", "method": {"name": "r²SCAN+rVV10 without spin–orbit coupling or phonons, as the bare bands' conductivity masses, averaged over each edge's carriers at 300 K", "program": "The DFT code and BoltzTraP2 26.3.1"}, "notes": ["A carrier's mass is the harmonic mean over directions.", "The distance to the next band is the least at one k-point, among the states within 0.1 eV of the edge.", "Values are capped at 50 mₑ. A heavier mass is only rough, and the interpolation's noise can make it far too light.", "Coordinates of k are in the reciprocal axes of the conventional cell."], "caution": "Some of these results are doubtful; see the notes after them.", "values": {"electron_mass_mₑ": 2.4, "electron_masses_by_direction_mₑ": {"along a": 1.1, "along b": 4.8, "along c": 12}, "electron_density_of_states_mass_mₑ": 7.3, "effective_density_of_conduction_states_at_300_K_per_cm3": 4.9e+20, "conduction_bottom_at": "near k = (0.5, 0.5, 0.38)", "distance_to_the_next_conduction_band_eV": 0.0, "hole_mass_mₑ": 5.5, "hole_masses_by_direction_mₑ": {"along c": 2.0, "along a": 24, "along b": "over 50"}, "hole_density_of_states_mass_mₑ": 8.9, "effective_density_of_valence_states_at_300_K_per_cm3": 6.6e+20, "valence_top_at": "zone-boundary point k = (0, 1, 0)", "distance_to_the_next_valence_band_eV": 0.0}, "structure": {"cell": {"a": 9.601, "b": 11.923, "c": 6.056}, "sites": [["Cs", "4c", 0, 0.11, 0.25], ["Cs", "8g", 0.1953, 0.3868, 0.25], ["Rh", "4c", 0, 0.7079, 0.25], ["O", "4c", 0, 0.8626, 0.25], ["O", "8g", 0.1688, 0.636, 0.25]], "relaxed_in": "r²SCAN+rVV10", "starting_structure": "a calculated one from the Alexandria database"}, "ground_state": {"method": "r²SCAN+rVV10", "program": "dft", "energy_above_hull_meV_per_atom": 16, "magnetic_order": "none"}, "notes_on_the_results": {"notes": ["The conduction band comes within 0.02 eV of its bottom at a point near k = (0.5, 0.5, 0.38) too.", "Holes, whose edge lies at the zone-boundary point k = (0, 1, 0): 2.02 mₑ along c, 23.5 along a and 98 along b, with a harmonic mean of 5.47. Their density-of-states mass, with all bands and valleys, is 8.88 mₑ. At the edge's own wavevector, the next band lies 0.11 eV lower. Among the states within 0.1 eV of the edge, that vertical distance falls to zero.", "The gap of these bands, 1.03 eV, is well under HSE06's with spin–orbit coupling, 2.40, but HSE06 can overstate the gaps of such compounds, so either may be the nearer.", "The remaining notes are on the crystal's structure and ground state.", "The crystal's relaxation began in space group P2_1/m with 14 atoms in the primitive cell, and ended within 0.03 Å of the higher symmetry of space group Cmcm.", "In our tests on compounds of Rh, Ir, Pd, Pt or Au with oxygen or a halogen, so narrow a gap in r²SCAN+rVV10 was typically 45 to 65% narrower than HSE06's, which may itself be too wide."], "on_the_method": {"known_error": "We have no test on bands as narrow as its holes', whose masses depend strongly on the functional, and whose real carriers often hop as small polarons."}}, "run_times": {"this_property": ["r²SCAN+rVV10 single point with band energies, 5 runs (14 atoms, 24 k-points): from 9 s (bands at 55 k-points) to 21 s (bands at 320 k-points) on 16 vCPUs (AMD EPYC), summing to 89 s.", "r²SCAN+rVV10 single point with band energies (14 atoms, 24 k-points, bands at 1 k-point): 11 s on 4 vCPUs (Intel Xeon).", "BoltzTraP2, band interpolation and Boltzmann transport (14 atoms, 8 bands, 576 irreducible k-points): 7 s on 4 vCPUs (AMD EPYC).", "Together these used 25 vCPU-minutes."]}}